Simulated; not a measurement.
{"formula": "K2LaUTe4", "space_group": "P2/m", "property": "refractive index and optical absorption", "method": {"name": "r²SCAN+rVV10 by independent particles, moved to HSE06's gap, without excitons, local fields, phonons or spin–orbit coupling", "program": "dft", "known_error": "In our test on PbTe, whose gap spin–orbit coupling nearly closes, this method falsely made it a solar cell of 28% efficiency."}, "notes": ["Spin–orbit coupling, which is left out, splits a partly filled f shell, and may change the gap and this spectrum markedly.", "The onsets share the error of HSE06's gap. We have no test on such magnets, and in our tests on four magnetic dioxides of actinides HSE06 missed the measured gap by 0.3 eV on average.", "Coordinates of k are in the reciprocal axes of the conventional cell.", "The remaining notes are on the crystal's structure and ground state.", "A partly filled 5f shell has several states in r²SCAN, and a calculation can end in one that is up to 0.1 eV per atom above the lowest, with another gap and another ranking of the magnetic orders.", "The ground state's moments on uranium are the spins alone, without the orbital moments that spin–orbit coupling brings. The real moments on uranium, and their order, may be quite different, or they may vanish.", "The ground state's two gaps alone don't show whether spin–orbit coupling has inverted the bands.", "With spin–orbit coupling a gap in r²SCAN+rVV10 is usually too narrow, unless the bands are inverted, so it needn't be nearer the real one than the gap without.", "r²SCAN+rVV10 can choose the wrong magnetic order, or give one to a crystal that really has none."], "caution": "Some of these results are doubtful; see the notes after them.", "values": {"refractive_index_at_long_wavelengths": 2.47, "electronic_permittivity": 6.11, "refractive_index_at_589_nm": 2.35, "refractive_index_at_589_nm_by_polarisation": {"at 12° from c": 2.32, "at 31° from a": 2.36, "along b": 2.37}, "birefringence_at_long_wavelengths": 0.262, "birefringence_at_589_nm": 0.043, "abbe_number": null, "onset_of_direct_absorption_at_1_per_μm_eV": 1.26, "onset_above_band_gap_eV": 0.04, "onset_of_direct_absorption_at_10_per_μm_eV": 3.43, "direct_absorption_at_589_nm_per_μm": 3.5, "efficiency_of_an_ideal_solar_cell_0.5_μm_thick_by_direct_absorption_percent": 30.3}, "structure": {"cell": {"a": 8.044, "b": 4.643, "c": 8.521, "beta": 108.34}, "sites": [["K", "1a", 0, 0, 0], ["K", "1e", 0.5, 0.5, 0], ["La", "1f", 0, 0.5, 0.5], ["U", "1g", 0.5, 0, 0.5], ["Te", "2m", 0.2437, 0, 0.7203], ["Te", "2n", 0.264, 0.5, 0.2814]], "relaxed_in": "r²SCAN+rVV10", "starting_structure": "a calculated one from the Alexandria database"}, "ground_state": {"method": "r²SCAN+rVV10", "program": "dft", "energy_above_hull_meV_per_atom": 0, "magnetic_order": "ferromagnetic", "kind_of_order_is_decided_in_this_method": false}, "notes_on_the_results": {"notes": ["Spin–orbit coupling takes much of r²SCAN+rVV10's gap, so this spectrum, which lacks it, may be far from the real one.", "Every transition is moved up by 0.86 eV, which makes the least direct gap 1.22 eV, as in HSE06. That is also its band gap.", "The transition across r²SCAN+rVV10's least direct gap, at the zone-boundary point k = (0.5, 0.5, −0.5), is weak: its Kane energy 2|p|²/m is 0.18 eV, as a mean over polarisations. The first transition at that point whose mean Kane energy is 1 eV or more lies 2.05 eV higher.", "Some polarisation reaches 1 per μm at 1.23 eV, and at 1.38 eV all of them do, a spread of 0.16 eV. The first polarisation lies along b and the last along c, 90° apart.", "Up to 8 eV, the mean ε₂, smoothed by 0.1 eV, has peaks of 2.1 at 1.6 eV, 7.6 at 3.8 eV and 8.6 at 6.4 eV.", "Light of 589 nm lies above the direct gap, so the index there is the real part of a complex one, which we haven't tested and which can change fast with the wavelength. The mean index rises by 0.1624 from 656 to 486 nm, for an Abbe number of 8.3, which doesn't count, since the crystal absorbs at or near those wavelengths.", "Sunlight (AM1.5G) offers 39.2 mA/cm² above the band gap of 1.22 eV, of which a film 500 nm thick on a mirror, with no reflection at its front, absorbs 35.8. With only the radiative loss of a perfect absorber with that gap, a film's efficiency would be 30.3%. That is as uncertain as the absorption near the edge.", "The shift exceeds the gap that it corrects, so the strength of the absorption near the edge is uncertain. Where that absorption is strong, the index is uncertain too, even at long wavelengths. In a magnet one shift for all transitions is crude, and those within an ion's own shell, which colour many such crystals, are missing. With uranium, spin–orbit coupling could lower the edge by anything from almost nothing to about 1.2 eV, and no value from this spectrum is corrected for that. If p, d or f levels of uranium and Te form a band edge, spin–orbit coupling mixes them, which can brighten a weak or forbidden transition, though not one that parity forbids, and can shrink the spread between polarisations. r²SCAN+rVV10 misplaces the f levels of La and uranium, so the transitions from or to them are unreliable.", "The remaining notes are on the crystal's structure and ground state.", "The magnetic order is undecided, since the lowest states are too close to rank with confidence.", "The gap depends on the order: in r²SCAN+rVV10 and on the same k-points, another state, with opposed spins and no net moment, has a gap that is 0.14 eV wider.", "In r²SCAN+rVV10, a gap as narrow as this crystal's is often half the real one, or less."]}, "run_times": {"this_property": ["HSE06 single point with band energies, 2 runs (8 atoms, 45 k-points, bands at 8 k-points, spin-polarised): 4.7 to 10 min each on 16 vCPUs.", "PBEsol+U single point, 2 runs (8 atoms, 12 k-points, spin-polarised): 10 to 58 s each on 4 vCPUs (Intel Xeon).", "PBEsol+U search for the lowest filling of the orbitals (8 atoms, 12 k-points, spin-polarised, light settings): 2.9 min on 4 vCPUs (Intel Xeon).", "r²SCAN+rVV10 single point with independent-particle optics, 2 runs (8 atoms, 128 k-points, spin-polarised): 8.1 min (1 k-point for the optics, 36 empty bands) and 18 min (76 empty bands, k·p interpolation between the k-points) on 16 vCPUs (Intel Xeon).", "Together these used 11 vCPU-hours."]}}